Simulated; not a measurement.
{"formula": "BaCrSi4O10", "space_group": "P4/ncc", "property": "infrared spectrum", "method": {"name": "r²SCAN+U (U = 1 eV on Cr), from the harmonic vibrations at Γ and the Born charges, with those charges from Berry phases, and with the electronic permittivity in HSE06", "program": "dft", "known_error": "In our tests of r²SCAN on 200 measured infrared and Raman lines of 41 crystals, half of the frequencies were within 1.6% and nine in ten within 7%, soft ones worst, but no intensity was compared with a measurement; none of those tests was on a magnet."}, "notes": ["In our tests HSE06's electronic permittivity was 5% below the measured one in MnO, and 7 to 25% below PBEsol+U's in four oxides.", "By symmetry, the optical modes are 11A1g + 12B1g + 11B2g + 25Eg, seen in Raman spectra alone; 12A2u + 24Eu, seen in infrared spectra alone; and 12A1u + 12A2g + 11B1u + 10B2u, seen in neither.", "Only a few kinds of bond are examined in naming a mode's motion, so it may also stretch others.", "The lines are at their harmonic, transverse frequencies. Stability away from Γ wasn't calculated. Intensities are areas, averaged over directions and for a mole of the formula as it's written. A relative one has the largest as 100, and is null where symmetry forbids the line. Brackets give the direction of the field that is absorbed. Only the main shares of the kinetic energy are given.", "The remaining notes are on the crystal's structure and ground state.", "In our tests on oxides, the gap in r²SCAN with a U missed measured ones by 0.5 eV on average, and was about as often too wide as too narrow.", "r²SCAN+U can choose the wrong magnetic order, or give one to a crystal that really has none."], "caution": "Some of these results are doubtful; see the notes after them.", "values": {"infrared_active_lines": 36, "strongest_line_cm-1": 1006, "its_intensity_km_per_mol": 2706, "total_intensity_km_per_mol": 12243, "highest_polar_longitudinal_frequency_cm-1": 1285, "lines": [{"frequency_cm-1": 27, "symmetry": "A2u (∥ c)", "relative_intensity": 0, "raman_active": false, "kinetic_energy": "O 79%"}, {"frequency_cm-1": 30, "symmetry": "Eg", "relative_intensity": null, "raman_active": true, "kinetic_energy": "O 45%, Si 25%, Ba 21%"}, {"frequency_cm-1": 35, "symmetry": "B2g", "relative_intensity": null, "raman_active": true, "kinetic_energy": "O 98%"}, {"frequency_cm-1": 39, "symmetry": "B2u", "relative_intensity": null, "raman_active": false, "kinetic_energy": "O 100%"}, {"frequency_cm-1": 41, "symmetry": "Eu (⊥ c)", "relative_intensity": 0, "raman_active": false, "kinetic_energy": "O 49%, Ba 37%"}, {"frequency_cm-1": 61, "symmetry": "Eg", "relative_intensity": null, "raman_active": true, "kinetic_energy": "Ba 45%, O 38%, Si 17%"}, {"frequency_cm-1": 64, "symmetry": "B1g", "relative_intensity": null, "raman_active": true, "kinetic_energy": "O 54%, Ba 36%"}, {"frequency_cm-1": 69, "symmetry": "A2g", "relative_intensity": null, "raman_active": false, "kinetic_energy": "O 72%, Cr 20%"}, {"frequency_cm-1": 71, "symmetry": "B1u", "relative_intensity": null, "raman_active": false, "kinetic_energy": "O 87%"}, {"frequency_cm-1": 74, "symmetry": "Eu (⊥ c)", "relative_intensity": 0, "raman_active": false, "kinetic_energy": "Ba 40%, O 36%"}, {"frequency_cm-1": 78, "symmetry": "Eu (⊥ c)", "relative_intensity": 0, "raman_active": false, "kinetic_energy": "O 85%"}, {"frequency_cm-1": 83, "symmetry": "A1u", "relative_intensity": null, "raman_active": false, "kinetic_energy": "O 54%, Si 22%, Ba 19%"}, {"frequency_cm-1": 86, "symmetry": "Eg", "relative_intensity": null, "raman_active": true, "kinetic_energy": "O 42%, Ba 41%"}, {"frequency_cm-1": 89, "symmetry": "A2g", "relative_intensity": null, "raman_active": false, "kinetic_energy": "O 56%, Si 32%"}, {"frequency_cm-1": 95, "symmetry": "B2g", "relative_intensity": null, "raman_active": true, "kinetic_energy": "Ba 83%"}, {"frequency_cm-1": 96, "symmetry": "Eg", "relative_intensity": null, "raman_active": true, "kinetic_energy": "O 79%"}, {"frequency_cm-1": 100, "symmetry": "Eg", "relative_intensity": null, "raman_active": true, "kinetic_energy": "Ba 66%, O 17%"}, {"frequency_cm-1": 100, "symmetry": "Eu (⊥ c)", "relative_intensity": 5, "raman_active": false, "kinetic_energy": "Ba 63%, O 22%"}, {"frequency_cm-1": 107, "symmetry": "A1g", "relative_intensity": null, "raman_active": true, "kinetic_energy": "O 62%, Si 27%"}, {"frequency_cm-1": 112, "symmetry": "B1g", "relative_intensity": null, "raman_active": true, "kinetic_energy": "O 62%, Ba 34%"}, {"frequency_cm-1": 116, "symmetry": "B1u", "relative_intensity": null, "raman_active": false, "kinetic_energy": "O 89%"}, {"frequency_cm-1": 126, "symmetry": "B1g", "relative_intensity": null, "raman_active": true, "kinetic_energy": "O 59%, Ba 29%"}, {"frequency_cm-1": 129, "symmetry": "B2u", "relative_intensity": null, "raman_active": false, "kinetic_energy": "O 91%"}, {"frequency_cm-1": 129, "symmetry": "A2u (∥ c)", "relative_intensity": 3, "raman_active": false, "kinetic_energy": "Ba 54%, O 33%"}, {"frequency_cm-1": 132, "symmetry": "A1u", "relative_intensity": null, "raman_active": false, "kinetic_energy": "Ba 52%, Cr 38%"}, {"frequency_cm-1": 137, "symmetry": "B2g", "relative_intensity": null, "raman_active": true, "kinetic_energy": "O 77%, Ba 15%"}, {"frequency_cm-1": 138, "symmetry": "Eg", "relative_intensity": null, "raman_active": true, "kinetic_energy": "O 44%, Cr 21%, Si 19%"}, {"frequency_cm-1": 138, "symmetry": "Eu (⊥ c)", "relative_intensity": 0, "raman_active": false, "kinetic_energy": "O 41%, Ba 23%, Cr 18%"}, {"frequency_cm-1": 144, "symmetry": "A1g", "relative_intensity": null, "raman_active": true, "kinetic_energy": "Cr 85%"}, {"frequency_cm-1": 150, "symmetry": "A1u", "relative_intensity": null, "raman_active": false, "kinetic_energy": "Cr 53%, Ba 26%"}, {"frequency_cm-1": 164, "symmetry": "A2u (∥ c)", "relative_intensity": 0, "raman_active": false, "kinetic_energy": "Cr 66%, O 25%"}, {"frequency_cm-1": 167, "symmetry": "A2g", "relative_intensity": null, "raman_active": false, "kinetic_energy": "Cr 58%, O 30%"}, {"frequency_cm-1": 195, "symmetry": "A2g", "relative_intensity": null, "raman_active": false, "kinetic_energy": "O 69%, Si 22%"}, {"frequency_cm-1": 204, "symmetry": "A2u (∥ c)", "relative_intensity": 2, "raman_active": false, "kinetic_energy": "O 63%, Si 18%"}, {"frequency_cm-1": 227, "symmetry": "A1u", "relative_intensity": null, "raman_active": false, "kinetic_energy": "O 94%"}, {"frequency_cm-1": 227, "symmetry": "B1u", "relative_intensity": null, "raman_active": false, "kinetic_energy": "O 55%, Si 45%"}, {"frequency_cm-1": 233, "symmetry": "B1g", "relative_intensity": null, "raman_active": true, "kinetic_energy": "O 52%, Si 48%"}, {"frequency_cm-1": 235, "symmetry": "A1g", "relative_intensity": null, "raman_active": true, "kinetic_energy": "O 97%"}, {"frequency_cm-1": 238, "symmetry": "Eu (⊥ c)", "relative_intensity": 0, "raman_active": false, "kinetic_energy": "O 69%, Cr 17%"}, {"frequency_cm-1": 242, "symmetry": "Eg", "relative_intensity": null, "raman_active": true, "kinetic_energy": "O 61%, Cr 25%"}, {"frequency_cm-1": 257, "symmetry": "Eu (⊥ c)", "relative_intensity": 0, "raman_active": false, "kinetic_energy": "O 50%, Cr 38%"}, {"frequency_cm-1": 258, "symmetry": "Eg", "relative_intensity": null, "raman_active": true, "kinetic_energy": "O 53%, Cr 35%"}, {"frequency_cm-1": 287, "symmetry": "Eu (⊥ c)", "relative_intensity": 2, "raman_active": false, "kinetic_energy": "O 90%"}, {"frequency_cm-1": 288, "symmetry": "Eg", "relative_intensity": null, "raman_active": true, "kinetic_energy": "O 93%"}, {"frequency_cm-1": 292, "symmetry": "B2u", "relative_intensity": null, "raman_active": false, "kinetic_energy": "O 94%"}, {"frequency_cm-1": 295, "symmetry": "Eu (⊥ c)", "relative_intensity": 2, "raman_active": false, "kinetic_energy": "O 74%, Cr 21%"}, {"frequency_cm-1": 306, "symmetry": "Eg", "relative_intensity": null, "raman_active": true, "kinetic_energy": "O 78%, Cr 16%"}, {"frequency_cm-1": 307, "symmetry": "Eu (⊥ c)", "relative_intensity": 0, "raman_active": false, "kinetic_energy": "O 89%"}, {"frequency_cm-1": 310, "symmetry": "Eg", "relative_intensity": null, "raman_active": true, "kinetic_energy": "O 89%"}, {"frequency_cm-1": 311, "symmetry": "B2g", "relative_intensity": null, "raman_active": true, "kinetic_energy": "O 91%"}, {"frequency_cm-1": 312, "symmetry": "B1u", "relative_intensity": null, "raman_active": false, "kinetic_energy": "O 96%"}, {"frequency_cm-1": 315, "symmetry": "B1g", "relative_intensity": null, "raman_active": true, "kinetic_energy": "O 96%"}, {"frequency_cm-1": 333, "symmetry": "Eu (⊥ c)", "relative_intensity": 0, "raman_active": false, "kinetic_energy": "O 81%"}, {"frequency_cm-1": 334, "symmetry": "B2u", "relative_intensity": null, "raman_active": false, "kinetic_energy": "Si 61%, O 39%"}, {"frequency_cm-1": 336, "symmetry": "B2g", "relative_intensity": null, "raman_active": true, "kinetic_energy": "Si 57%, O 42%"}, {"frequency_cm-1": 336, "symmetry": "Eg", "relative_intensity": null, "raman_active": true, "kinetic_energy": "O 81%"}, {"frequency_cm-1": 341, "symmetry": "A1g", "relative_intensity": null, "raman_active": true, "kinetic_energy": "O 89%"}, {"frequency_cm-1": 343, "symmetry": "A1u", "relative_intensity": null, "raman_active": false, "kinetic_energy": "O 90%"}, {"frequency_cm-1": 355, "symmetry": "A2u (∥ c)", "relative_intensity": 0, "raman_active": false, "kinetic_energy": "O 55%, Si 44%"}, {"frequency_cm-1": 361, "symmetry": "A2g", "relative_intensity": null, "raman_active": false, "kinetic_energy": "O 56%, Si 43%"}, {"frequency_cm-1": 364, "symmetry": "B1g", "relative_intensity": null, "raman_active": true, "kinetic_energy": "O 85%, Si 15%"}, {"frequency_cm-1": 369, "symmetry": "A1u", "relative_intensity": null, "raman_active": false, "kinetic_energy": "O 69%, Si 28%"}, {"frequency_cm-1": 371, "symmetry": "A1g", "relative_intensity": null, "raman_active": true, "kinetic_energy": "O 72%, Si 27%"}, {"frequency_cm-1": 372, "symmetry": "B1u", "relative_intensity": null, "raman_active": false, "kinetic_energy": "O 76%, Si 24%"}, {"frequency_cm-1": 383, "symmetry": "B1u", "relative_intensity": null, "raman_active": false, "kinetic_energy": "O 64%, Si 36%"}, {"frequency_cm-1": 383, "symmetry": "B1g", "relative_intensity": null, "raman_active": true, "kinetic_energy": "O 65%, Si 35%"}, {"frequency_cm-1": 385, "symmetry": "Eu (⊥ c)", "relative_intensity": 0, "raman_active": false, "kinetic_energy": "O 76%"}, {"frequency_cm-1": 388, "symmetry": "Eg", "relative_intensity": null, "raman_active": true, "kinetic_energy": "O 75%"}, {"frequency_cm-1": 403, "symmetry": "B2g", "relative_intensity": null, "raman_active": true, "kinetic_energy": "O 88%"}, {"frequency_cm-1": 405, "symmetry": "B2u", "relative_intensity": null, "raman_active": false, "kinetic_energy": "O 94%"}, {"frequency_cm-1": 410, "symmetry": "B2g", "relative_intensity": null, "raman_active": true, "kinetic_energy": "O 99%"}, {"frequency_cm-1": 412, "symmetry": "Eu (⊥ c)", "relative_intensity": 1, "raman_active": false, "kinetic_energy": "O 79%"}, {"frequency_cm-1": 412, "symmetry": "Eg", "relative_intensity": null, "raman_active": true, "kinetic_energy": "O 78%, Si 15%"}, {"frequency_cm-1": 415, "symmetry": "A1u", "relative_intensity": null, "raman_active": false, "kinetic_energy": "O 64%, Si 35%"}, {"frequency_cm-1": 416, "symmetry": "A2u (∥ c)", "relative_intensity": 0, "raman_active": false, "kinetic_energy": "O 88%"}, {"frequency_cm-1": 417, "symmetry": "A1g", "relative_intensity": null, "raman_active": true, "kinetic_energy": "O 64%, Si 36%"}, {"frequency_cm-1": 419, "symmetry": "A2g", "relative_intensity": null, "raman_active": false, "kinetic_energy": "O 90%"}, {"frequency_cm-1": 423, "symmetry": "Eu (⊥ c)", "relative_intensity": 46, "raman_active": false, "kinetic_energy": "O 69%, Si 27%"}, {"frequency_cm-1": 427, "symmetry": "Eg", "relative_intensity": null, "raman_active": true, "kinetic_energy": "O 71%, Si 25%"}, {"frequency_cm-1": 428, "symmetry": "B2u", "relative_intensity": null, "raman_active": false, "kinetic_energy": "O 91%"}, {"frequency_cm-1": 451, "symmetry": "A1g", "relative_intensity": null, "raman_active": true, "kinetic_energy": "O 92%"}, {"frequency_cm-1": 455, "symmetry": "A1u", "relative_intensity": null, "raman_active": false, "kinetic_energy": "O 92%"}, {"frequency_cm-1": 463, "symmetry": "Eu (⊥ c)", "relative_intensity": 17, "raman_active": false, "kinetic_energy": "O 57%, Si 31%"}, {"frequency_cm-1": 464, "symmetry": "B1g", "relative_intensity": null, "raman_active": true, "kinetic_energy": "O 72%, Si 28%"}, {"frequency_cm-1": 466, "symmetry": "B1u", "relative_intensity": null, "raman_active": false, "kinetic_energy": "O 75%, Si 25%"}, {"frequency_cm-1": 467, "symmetry": "Eg", "relative_intensity": null, "raman_active": true, "kinetic_energy": "O 57%, Si 31%"}, {"frequency_cm-1": 467, "symmetry": "A2g", "relative_intensity": null, "raman_active": false, "kinetic_energy": "O 89%"}, {"frequency_cm-1": 469, "symmetry": "A2u (∥ c)", "relative_intensity": 0, "raman_active": false, "kinetic_energy": "O 87%"}, {"frequency_cm-1": 518, "symmetry": "Eu (⊥ c)", "relative_intensity": 7, "raman_active": false, "kinetic_energy": "O 57%, Si 27%, Cr 17%"}, {"frequency_cm-1": 529, "symmetry": "Eg", "relative_intensity": null, "raman_active": true, "kinetic_energy": "O 57%, Si 25%, Cr 18%"}, {"frequency_cm-1": 533, "symmetry": "A2u (∥ c)", "relative_intensity": 30, "raman_active": false, "kinetic_energy": "O 73%, Si 27%"}, {"frequency_cm-1": 548, "symmetry": "A1u", "relative_intensity": null, "raman_active": false, "kinetic_energy": "O 56%, Si 44%"}, {"frequency_cm-1": 554, "symmetry": "A1g", "relative_intensity": null, "raman_active": true, "kinetic_energy": "O 58%, Si 42%"}, {"frequency_cm-1": 563, "symmetry": "A2g", "relative_intensity": null, "raman_active": false, "kinetic_energy": "O 57%, Si 43%"}, {"frequency_cm-1": 572, "symmetry": "A2u (∥ c)", "relative_intensity": 7, "raman_active": false, "kinetic_energy": "Si 61%, O 39%"}, {"frequency_cm-1": 593, "symmetry": "Eu (⊥ c)", "relative_intensity": 0, "raman_active": false, "kinetic_energy": "Si 59%, O 35%"}, {"frequency_cm-1": 595, "symmetry": "Eg", "relative_intensity": null, "raman_active": true, "kinetic_energy": "Si 58%, O 35%"}, {"frequency_cm-1": 600, "symmetry": "A2g", "relative_intensity": null, "raman_active": false, "kinetic_energy": "O 62%, Si 38%"}, {"frequency_cm-1": 653, "symmetry": "Eu (⊥ c)", "relative_intensity": 23, "raman_active": false, "kinetic_energy": "Si 71%, O 28%"}, {"frequency_cm-1": 654, "symmetry": "Eg", "relative_intensity": null, "raman_active": true, "kinetic_energy": "Si 71%, O 28%"}, {"frequency_cm-1": 659, "symmetry": "B2u", "relative_intensity": null, "raman_active": false, "kinetic_energy": "Si 76%, O 24%"}, {"frequency_cm-1": 660, "symmetry": "B2g", "relative_intensity": null, "raman_active": true, "kinetic_energy": "Si 75%, O 25%"}, {"frequency_cm-1": 750, "symmetry": "Eu (⊥ c)", "relative_intensity": 0, "raman_active": false, "kinetic_energy": "Si 89%"}, {"frequency_cm-1": 751, "symmetry": "Eg", "relative_intensity": null, "raman_active": true, "kinetic_energy": "Si 88%"}, {"frequency_cm-1": 752, "symmetry": "B1g", "relative_intensity": null, "raman_active": true, "kinetic_energy": "Si 85%", "motion": "stretches Si–O"}, {"frequency_cm-1": 764, "symmetry": "B1u", "relative_intensity": null, "raman_active": false, "kinetic_energy": "Si 82%, O 18%", "motion": "stretches Si–O"}, {"frequency_cm-1": 765, "symmetry": "B2g", "relative_intensity": null, "raman_active": true, "kinetic_energy": "Si 83%, O 17%", "motion": "stretches Si–O"}, {"frequency_cm-1": 777, "symmetry": "A1g", "relative_intensity": null, "raman_active": true, "kinetic_energy": "Si 84%, O 16%"}, {"frequency_cm-1": 777, "symmetry": "B2u", "relative_intensity": null, "raman_active": false, "kinetic_energy": "Si 80%, O 20%", "motion": "stretches Si–O"}, {"frequency_cm-1": 787, "symmetry": "A1u", "relative_intensity": null, "raman_active": false, "kinetic_energy": "Si 84%, O 16%"}, {"frequency_cm-1": 990, "symmetry": "B1g", "relative_intensity": null, "raman_active": true, "kinetic_energy": "O 73%, Si 27%", "motion": "stretches Si–O"}, {"frequency_cm-1": 991, "symmetry": "B1u", "relative_intensity": null, "raman_active": false, "kinetic_energy": "O 73%, Si 27%", "motion": "stretches Si–O"}, {"frequency_cm-1": 1006, "symmetry": "Eu (⊥ c)", "relative_intensity": 100, "raman_active": false, "kinetic_energy": "O 64%, Si 36%", "motion": "stretches Si–O"}, {"frequency_cm-1": 1006, "symmetry": "Eg", "relative_intensity": null, "raman_active": true, "kinetic_energy": "O 64%, Si 36%", "motion": "stretches Si–O"}, {"frequency_cm-1": 1011, "symmetry": "B2u", "relative_intensity": null, "raman_active": false, "kinetic_energy": "O 61%, Si 39%", "motion": "stretches Si–O"}, {"frequency_cm-1": 1012, "symmetry": "B2g", "relative_intensity": null, "raman_active": true, "kinetic_energy": "O 61%, Si 39%", "motion": "stretches Si–O"}, {"frequency_cm-1": 1016, "symmetry": "Eu (⊥ c)", "relative_intensity": 5, "raman_active": false, "kinetic_energy": "O 61%, Si 39%", "motion": "stretches Si–O"}, {"frequency_cm-1": 1018, "symmetry": "Eg", "relative_intensity": null, "raman_active": true, "kinetic_energy": "O 60%, Si 40%", "motion": "stretches Si–O"}, {"frequency_cm-1": 1029, "symmetry": "A2u (∥ c)", "relative_intensity": 2, "raman_active": false, "kinetic_energy": "O 79%, Si 21%", "motion": "stretches Si–O"}, {"frequency_cm-1": 1030, "symmetry": "A2g", "relative_intensity": null, "raman_active": false, "kinetic_energy": "O 79%, Si 21%", "motion": "stretches Si–O"}, {"frequency_cm-1": 1031, "symmetry": "A1g", "relative_intensity": null, "raman_active": true, "kinetic_energy": "O 79%, Si 21%", "motion": "stretches Si–O"}, {"frequency_cm-1": 1031, "symmetry": "A1u", "relative_intensity": null, "raman_active": false, "kinetic_energy": "O 79%, Si 21%", "motion": "stretches Si–O"}, {"frequency_cm-1": 1059, "symmetry": "Eg", "relative_intensity": null, "raman_active": true, "kinetic_energy": "O 80%, Si 20%", "motion": "stretches Si–O"}, {"frequency_cm-1": 1059, "symmetry": "Eu (⊥ c)", "relative_intensity": 90, "raman_active": false, "kinetic_energy": "O 80%, Si 20%", "motion": "stretches Si–O"}, {"frequency_cm-1": 1062, "symmetry": "B1g", "relative_intensity": null, "raman_active": true, "kinetic_energy": "O 82%, Si 18%", "motion": "stretches Si–O"}, {"frequency_cm-1": 1062, "symmetry": "B1u", "relative_intensity": null, "raman_active": false, "kinetic_energy": "O 82%, Si 18%", "motion": "stretches Si–O"}, {"frequency_cm-1": 1081, "symmetry": "A2g", "relative_intensity": null, "raman_active": false, "kinetic_energy": "O 67%, Si 33%", "motion": "stretches Si–O"}, {"frequency_cm-1": 1082, "symmetry": "A2u (∥ c)", "relative_intensity": 19, "raman_active": false, "kinetic_energy": "O 64%, Si 36%", "motion": "stretches Si–O"}, {"frequency_cm-1": 1092, "symmetry": "A1g", "relative_intensity": null, "raman_active": true, "kinetic_energy": "O 61%, Si 39%", "motion": "stretches Si–O"}, {"frequency_cm-1": 1101, "symmetry": "A1u", "relative_intensity": null, "raman_active": false, "kinetic_energy": "O 62%, Si 38%", "motion": "stretches Si–O"}, {"frequency_cm-1": 1113, "symmetry": "Eu (⊥ c)", "relative_intensity": 0, "raman_active": false, "kinetic_energy": "O 80%, Si 19%", "motion": "stretches Si–O"}, {"frequency_cm-1": 1115, "symmetry": "Eg", "relative_intensity": null, "raman_active": true, "kinetic_energy": "O 81%, Si 19%", "motion": "stretches Si–O"}, {"frequency_cm-1": 1117, "symmetry": "B2u", "relative_intensity": null, "raman_active": false, "kinetic_energy": "O 85%", "motion": "stretches Si–O"}, {"frequency_cm-1": 1117, "symmetry": "B2g", "relative_intensity": null, "raman_active": true, "kinetic_energy": "O 85%", "motion": "stretches Si–O"}, {"frequency_cm-1": 1153, "symmetry": "B1u", "relative_intensity": null, "raman_active": false, "kinetic_energy": "O 86%", "motion": "stretches Si–O"}, {"frequency_cm-1": 1155, "symmetry": "B1g", "relative_intensity": null, "raman_active": true, "kinetic_energy": "O 85%", "motion": "stretches Si–O"}, {"frequency_cm-1": 1171, "symmetry": "Eu (⊥ c)", "relative_intensity": 7, "raman_active": false, "kinetic_energy": "O 84%, Si 16%", "motion": "stretches Si–O"}, {"frequency_cm-1": 1176, "symmetry": "Eg", "relative_intensity": null, "raman_active": true, "kinetic_energy": "O 83%, Si 17%", "motion": "stretches Si–O"}, {"frequency_cm-1": 1199, "symmetry": "A2u (∥ c)", "relative_intensity": 76, "raman_active": false, "kinetic_energy": "O 80%, Si 20%", "motion": "stretches Si–O"}, {"frequency_cm-1": 1281, "symmetry": "A2g", "relative_intensity": null, "raman_active": false, "kinetic_energy": "O 73%, Si 27%", "motion": "stretches Si–O"}]}, "structure": {"origin_choice": 2, "cell": {"a": 7.546, "c": 16.19}, "sites": [["Ba", "4b", 0.75, 0.25, 0], ["Cr", "4c", 0.25, 0.25, 0.0924], ["Si", "16g", 0.0174, 0.0664, 0.3456], ["O", "8f", 0.5285, 0.4715, 0.25], ["O", "16g", 0.0035, 0.2206, 0.8631], ["O", "16g", 0.0235, 0.1139, 0.0903]], "relaxed_in": "r²SCAN+U (U = 1 eV on Cr)", "starting_structure": "a measured one from the Crystallography Open Database"}, "ground_state": {"method": "r²SCAN+U", "program": "dft", "energy_above_hull_meV_per_atom": 6, "magnetic_order": "antiferromagnetic", "kind_of_order_is_decided_in_this_method": false}, "notes_on_the_results": {"notes": ["The second strongest line, at 1059 cm⁻¹, is 90% as strong as the strongest, so a small error could make them change places.", "The Born charges, as means over directions and each element's atoms, are 2.67 for Ba, 1.93 for Cr, 3.37 for Si and −1.81 for O. A line's dipole needn't follow from the mean Born charges, since their principal values run from 0.51 to 2.63 for Cr and from −3.25 to −1.03 for O.", "The lowest vibration at Γ, at 27 cm⁻¹, is too near zero to tell whether the crystal would distort.", "The remaining notes are on the crystal's structure and ground state.", "The magnetic order is undecided, since the lowest states are too close to rank with confidence.", "The gap depends on the order: in r²SCAN+U and on the same k-points, another state, with a net moment of 4.0 μB per formula unit, has a gap that is 0.21 eV narrower."]}, "run_times": {"this_property": ["r²SCAN+U finite-difference Γ-point phonons with their ground state (64 atoms, 18 k-points, spin-polarised): 28 min on 16 vCPUs (AMD EPYC).", "r²SCAN+U single point with Berry-phase polarisation, 28 runs (64 atoms, 18 k-points, spin-polarised): 23 to 82 s each on 16 vCPUs, summing to 21 min.", "HSE06 single point (64 atoms, 4 k-points, spin-polarised): 9.6 min on 16 vCPUs (AMD EPYC).", "HSE06 DFPT permittivity and Born charges with their ground state (64 atoms, 4 k-points, further k-points of its own for the field's response, spin-polarised): 5.7 min on 32 vCPUs (AMD EPYC).", "Together these used 19 vCPU-hours."]}}